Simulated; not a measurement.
{"formula": "SrIrIn2", "space_group": "Cmcm", "property": "core-level shift in X-ray photoemission", "of": {"line": "Ir 4f", "reference": "iridium, in space group 225"}, "method": {"name": "r²SCAN without spin–orbit coupling, with a core electron lifted to the Fermi level on one atom in a supercell of 48 atoms, and the valence electrons relaxed (ΔSCF). Our own script subtracts the reference crystal's result", "program": "VASP 6.6.1", "known_error": "In our tests on 43 lines of metals it missed the measured shifts by 0.3 eV on average, and Pd's and Pt's in intermetallics were about 0.6 too high."}, "notes": ["A positive shift is a higher binding energy than the reference's. The initial-state part is from the level's depth in the ground state, and the screening part is positive where the hole is screened less well than in the reference. Satellites, vibrations and surfaces are left out.", "The level's depth is from the crystal's own cell, and the screening part from two runs of the supercell with the same settings, with the hole and without. There the hole's atom is a species of its own, and the others may have softer PAW files.", "The reference was calculated at its measured structure."], "structure": {"cell": {"a": 4.398, "b": 11.091, "c": 7.96}, "sites": [["Sr", "4c", 0, 0.0593, 0.25], ["Ir", "4c", 0, 0.7814, 0.25], ["In", "8f", 0, 0.3429, 0.054]], "relaxed_in": "r²SCAN", "starting_structure": "a calculated one from the Materials Project"}, "values": {"binding_energy_from_the_fermi_level_eV": 59.2, "binding_energy_shift_eV": -1.6, "initial_state_part_eV": -1.83, "screening_part_eV": 0.23, "counted_from": "the Fermi level", "reference_counted_from": "the Fermi level"}, "ground_state": {"method": "r²SCAN", "program": "our DFT code", "energy_above_hull_meV_per_atom": 0, "magnetic_order": "none"}, "run_times": {"this_property": ["VASP, r²SCAN ground state with its core levels, 2 runs: 13 s (1 atom, 24×24×24 k-mesh) and 4.3 min (8 atoms, 540 k-points) on 16 vCPUs (AMD EPYC).", "VASP, r²SCAN ΔSCF core-level binding energy from a ground state and a core-hole run, 2 runs: 4.0 min (27 atoms, 4×4×4 k-mesh) and 13 min (48 atoms, 3×3×3 k-mesh) on 16 vCPUs.", "Together these used 5.7 vCPU-hours.", "Its runs, timed or not, include those on its reference."]}}